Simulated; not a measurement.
{"formula": "NiPt2", "space_group": "Pnma", "property": "band gap", "method": {"name": "HSE06, without phonons or spin–orbit coupling", "program": "dft", "known_error": "In our tests HSE06 closed several narrow gaps, of up to 0.3 eV, and an optical one of 0.75 eV. A zero can also be false where the real crystal has a lower symmetry."}, "notes": ["The remaining notes are on the crystal's structure and ground state.", "r²SCAN can give a metal moments that are too large, or that the real one lacks, and can choose the wrong order."], "caution": "The crystal's structure or ground state is in some doubt; see the notes after the results.", "values": {"band_gap_eV": 0.0}, "structure": {"cell": {"a": 5.41, "b": 3.86, "c": 8.048}, "sites": [["Ni", "4c", 0.1316, 0.25, 0.0867], ["Pt", "4c", 0.1084, 0.25, 0.7624], ["Pt", "4c", 0.1338, 0.25, 0.4187]], "relaxed_in": "r²SCAN", "starting_structure": "a calculated one from the Alexandria database"}, "ground_state": {"method": "r²SCAN", "program": "dft", "energy_above_hull_meV_per_atom": 23, "band_gap_eV": 0.0, "band_gap_with_spin_orbit_eV": 0.0, "magnetic_order": "ferromagnetic"}, "notes_on_the_results": {"notes": ["Neither spin has a gap at the Fermi level in HSE06.", "The remaining notes are on the crystal's structure and ground state.", "The crystal lies 23 meV per atom above another structure of this formula, one from Alexandria in space group I4/mmm."]}, "run_times": {"this_property": ["HSE06 single point with band energies (12 atoms, 108 k-points, bands at 13 k-points, spin-polarised): 2.4 min on 16 vCPUs (AMD EPYC).", "HSE06 single point (12 atoms, 108 k-points, spin-polarised): 80 s on 16 vCPUs (AMD EPYC).", "Together these used 60 vCPU-minutes."]}}